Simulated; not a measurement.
{"guest": "P", "face": "NiAl(110)", "about": "P in place of Al, from the face inwards. That bears on whether it gathers at the face of a growing film of NiAl, or is buried in it. The face was cut from the crystal with a = 2.88 Å, with Al and Ni outermost.", "method": "Plane-wave PAW DFT in VASP 6.6.1, with its usual datasets at 450 eV. rev-vdW-DF2 made the structures, from the proposals of the learned potential PET-MAD. RPBE, BEEF-vdW and r²SCAN+rVV10 are single points on those, with all lengths scaled to each one's own lattice. The face is an ideal one, in a small cell with no other defect, and energies are electronic unless they say otherwise. The slab is Al36Ni36, 10.3 Å thick with its lowest 24 atoms held, in a cell of 0.70 nm² by 23.7 Å. Its k-mesh is 3×3 for structures and 4×4 shifted for energies, which are extrapolated from a Gaussian smearing of 0.2 eV, and have a dipole correction. The slab's runs have no spin, and each state was tested for a magnet from one start in rev-vdW-DF2. Against rev-vdW-DF2's, lengths are +1.3% in RPBE, +0.7% in BEEF-vdW, -0.7% in r²SCAN+rVV10. The guest is counted from PH3 less 3/2 H2, in the gas, and the atom that it replaces from solid Al, which needn't be in equilibrium with this compound.", "search": "One Al atom was replaced in each of 3 of its planes. At each site, PET-MAD relaxed 32 starts up to 1.5 Å off the site, and DFT the lowest one or two that stayed within 2.4 Å of it and left the other atoms on theirs. Any structure in which whole planes of the film had slid was set aside, even if lower, since these values are for the unfaulted film. The guest may be lower between the atoms, on top of the face, or where a neighbour has filled the site, none of which is sought here, and nor is any barrier.", "known_errors": ["Our check against measurements, mostly quoted ones, had only lone atoms in pure metals, with no halogen and only two on a lattice site. It added the interstitials' zero-point energies. For the deepest H's energy against the enthalpy of solution in the bulk, in 14 cases (H), rev-vdW-DF2 was off by a mean 0.11 eV (24% of their mean size), and by 21% in the changes between them, which met our mark. The first figure is 42% in RPBE, 52% in BEEF-vdW and 23% in r²SCAN+rVV10. For the face's state against the deepest, beside the enthalpy of segregation, in 15 cases (C, S, Si and H), rev-vdW-DF2 was off by a mean 0.29 eV (23% of their mean size), and by 56% in the changes between them, which missed our mark. The first figure is 25% in RPBE, 25% in BEEF-vdW and 30% in r²SCAN+rVV10. Those on a lattice site were off by 0.70 eV (50%) and 0.75 eV (79%), against measurements that we had marked beforehand as weak.", "In random samples, the differences between a case's states and tops moved by a mean 0.01 eV (1% of their mean size) and at most 0.10 eV, in 174 cases, with two more k-points each way in rev-vdW-DF2. Lone atoms' formation energies then moved by a mean 0.01 eV (1% of their mean size) and at most 0.14 eV, in 171 cases. The Bader charges' grid wasn't tested.", "Our DFT code, a second code with its own datasets, differed on the energies between states and tops by a mean 0.02 eV (1% of their mean size) and at most 0.14 eV, in 122 cases, and in r²SCAN+rVV10 by a mean 0.02 eV (1% of their mean size) and at most 0.15 eV, in 122 cases. It didn't repeat the formation energies.", "On lattice sites, a larger slab moved those differences in rev-vdW-DF2 by a mean 0.11 eV (13% of their mean size) and at most 0.53 eV, in 18 cases, and the formation energies by a mean 0.09 eV (5% of their mean size) and at most 0.59 eV, in 20 cases.", "Between the atoms, a larger slab moved those differences in rev-vdW-DF2 by a mean 0.08 eV (4% of their mean size) and at most 0.37 eV, in 9 cases, and the formation energies by a mean 0.05 eV (4% of their mean size) and at most 0.20 eV, in 9 cases.", "With three times the starts, on the same potential, 1 of 119 states and 1 of 15 tops were new or over 0.05 eV lower."], "sites": [{"site_under_the_outermost_atoms_Å": 0.0, "the_guest_lies": "in the site", "formation_energy_eV": {"rev-vdW-DF2": -0.11, "RPBE": 0.3, "BEEF-vdW": 0.03, "r²SCAN+rVV10": -0.02, "range": "0.41 eV, 357% of their mean size", "signs": "differ"}, "energy_over_that_at_4.2_Å_eV": {"rev-vdW-DF2": -0.96, "RPBE": -1.03, "BEEF-vdW": -1.04, "r²SCAN+rVV10": -1.11, "range": "0.15 eV, 14% of their mean size", "signs": "agree"}, "in_rev-vdW-DF2": {"move_off_the_site_Å": 0.15, "height_over_the_clean_face's_outermost_atoms_Å": -0.15, "nearest_neighbours_Å": {"Ni": [2.38, 2.38, 2.38, 2.38, 2.38, 2.38]}, "bader_charge_e": -0.48, "largest_move_of_a_film_atom_Å": 0.12, "it_and_its_neighbours_Å": "P 0.00 0.00 -0.15; Ni -2.29 0.62 -0.19; Ni 2.29 -0.62 -0.19; Ni 1.39 1.93 -0.19; Ni -1.39 -1.93 -0.19; Ni -0.46 1.30 -2.09; Ni 0.46 -1.30 -2.09"}}, {"site_under_the_outermost_atoms_Å": 2.1, "the_guest_lies": "in the site", "formation_energy_eV": {"rev-vdW-DF2": 0.49, "RPBE": 1.02, "BEEF-vdW": 0.75, "r²SCAN+rVV10": 0.7, "range": "0.53 eV, 72% of their mean size", "signs": "agree"}, "energy_over_that_at_4.2_Å_eV": {"rev-vdW-DF2": -0.36, "RPBE": -0.31, "BEEF-vdW": -0.32, "r²SCAN+rVV10": -0.39, "range": "0.08 eV, 23% of their mean size", "signs": "agree"}, "in_rev-vdW-DF2": {"move_off_the_site_Å": 0.01, "height_over_the_clean_face's_outermost_atoms_Å": -2.14, "nearest_neighbours_Å": {"Ni": [2.27, 2.27, 2.36, 2.36, 2.38, 2.39, 2.39, 2.39]}, "bader_charge_e": -0.37, "largest_move_of_a_film_atom_Å": 0.15, "it_and_its_neighbours_Å": "P 0.00 0.00 -2.14; Ni -0.45 1.27 -0.32; Ni 0.45 -1.27 -0.32; Ni 0.45 -1.27 -4.07; Ni -0.46 1.27 -4.07; Ni 1.40 1.93 -2.15; Ni -1.40 -1.93 -2.15; Ni -2.31 0.62 -2.15; Ni 2.31 -0.62 -2.15"}}, {"site_under_the_outermost_atoms_Å": 4.2, "the_guest_lies": "in the site", "formation_energy_eV": {"rev-vdW-DF2": 0.85, "RPBE": 1.33, "BEEF-vdW": 1.07, "r²SCAN+rVV10": 1.09, "range": "0.48 eV, 44% of their mean size", "signs": "agree"}, "in_rev-vdW-DF2": {"move_off_the_site_Å": 0.02, "height_over_the_clean_face's_outermost_atoms_Å": -4.19, "nearest_neighbours_Å": {"Ni": [2.35, 2.35, 2.37, 2.37, 2.38, 2.38, 2.39, 2.39]}, "bader_charge_e": -0.43, "largest_move_of_a_film_atom_Å": 0.15, "it_and_its_neighbours_Å": "P 0.00 0.00 -4.19; Ni -0.45 1.27 -2.26; Ni 0.45 -1.27 -2.26; Ni 0.46 -1.29 -6.12; Ni -0.46 1.29 -6.12; Ni 1.38 1.94 -4.17; Ni -1.38 -1.94 -4.17; Ni -2.30 0.63 -4.17; Ni 2.30 -0.63 -4.17"}}], "run_times": ["rev-vdW-DF2 single points on a crystal at several volumes in VASP, 2 runs (1 to 2 atoms): 364 to 381 s each on 16 vCPUs (AMD EPYC).", "RPBE single points on a crystal at several volumes in VASP, 2 runs (1 to 2 atoms): 19 to 28 s each on 16 vCPUs (AMD EPYC).", "BEEF-vdW single points on a crystal at several volumes in VASP, 2 runs (1 to 2 atoms): 347 to 385 s each on 16 vCPUs (AMD EPYC).", "r²SCAN+rVV10 single points on a crystal at several volumes in VASP, 2 runs (1 to 2 atoms): 86 to 100 s each on 16 vCPUs (AMD EPYC).", "a search with the learned potential PET-MAD, 4 runs (72 atoms): 53 to 68 s each on 16 vCPUs (AMD EPYC).", "rev-vdW-DF2 relaxation of a slab in VASP, with the learned potential PET-MAD choosing the steps, 5 runs (72 atoms): 569 to 1,107 s each on 16 vCPUs (AMD EPYC).", "rev-vdW-DF2 single point on a slab in VASP, with Bader's charges by critic2, 4 runs (72 atoms): 453 to 604 s each on 16 vCPUs (AMD EPYC, Intel Xeon).", "RPBE, BEEF-vdW and r²SCAN+rVV10 single points on a slab in VASP, 4 runs (72 atoms): 2,386 to 4,419 s each on 16 vCPUs (AMD EPYC).", "rev-vdW-DF2 test for spin in VASP, 4 runs (72 atoms): 1,216 to 2,201 s each on 16 vCPUs (AMD EPYC, Intel Xeon).", "rev-vdW-DF2 relaxation of a molecule, and its single points in four functionals, in VASP, 2 runs (2 to 4 atoms): 132 to 197 s each on 16 vCPUs (AMD EPYC)."]}